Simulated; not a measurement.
{"formula": "Ti8C3O3N", "space_group": "R-3m", "property": "relaxed structure and formation energy", "method": {"name": "r²SCAN", "program": "dft", "known_error": "On compounds other than oxides and halides in our tests, it missed measured formation enthalpies by 0.06 eV per atom and volumes by 1.6% on average. Its competing phases and elements may have used any of our builds. Put on one zero, their energies agreed within 0.13 meV per atom in nine of ten, but about one magnetic run in fifty ended in another state."}, "notes": ["A learned potential took the relaxation's first steps, and DFT finished it. No distortion of lower symmetry was looked for, except any that an order of spins or orbitals brings, so the crystal may be unstable against one.", "The hull is built from a list of measured and predicted phases of these elements, in the same method. Most of those were relaxed by a learned potential and then loosely by DFT, which in a few left the potential's cell as it was.", "In our tests the cohesive energies of 22 transition metals missed by 0.4 eV per atom on average, and a compound carries its elements' errors in proportion.", "The states at the Fermi level are averaged over about 0.1 eV.", "A label such as Ti1 counts that element's sites, in the structure's order.", "The formation energy is relative to ω-Ti (lower in r²SCAN than its usual form), graphite, O₂ molecules and N₂ molecules.", "Our list of phases has no other structure of this formula, so none was compared."], "values": {"formation_energy_eV_per_atom": -1.846, "energy_above_hull_meV_per_atom": 25, "cohesive_energy_eV_per_atom": 6.75, "band_gap_eV": 0.0, "states_at_fermi_level_per_eV_per_atom": 0.47, "unenhanced_sommerfeld_coefficient_mJ_per_K2_per_mol_of_atoms": 1.11, "density_g_per_cm3": 5.08, "volume_Å3_per_atom": 10.48, "magnetic_order": "none", "dimensions_of_bonding": 3, "is_polar": false, "nearest_neighbours_Å": {"Ti–C": 2.07, "Ti–N": 2.09, "Ti–O": 2.18}, "neighbours": {"Ti1": "3 C at 2.07 Å and 3 O at 2.22 Å [TiC₃O₃ octahedron, angles 86 to 94°]", "Ti2": "1 N at 2.09 Å, 2 C at 2.10 Å, 2 O at 2.18 Å and 12 Ti at 2.87 to 3.19 Å", "C": "6 Ti (2 at 2.07 and 4 at 2.10 Å)", "O": "6 Ti (4 at 2.18 and 2 at 2.22 Å)", "N": "6 Ti at 2.09 Å"}, "lowest_mixture_of_other_formulas": [{"formula": "Ti6C3O2", "space_group": "C2/m", "share_of_atoms": 0.587, "formation_energy_eV_per_atom": -1.682, "structure_is_from": "Alexandria"}, {"formula": "Ti2CO", "space_group": "R-3m", "share_of_atoms": 0.16, "formation_energy_eV_per_atom": -1.957, "structure_is_from": "our own calculations"}, {"formula": "Ti6N5", "space_group": "C2/m", "share_of_atoms": 0.147, "formation_energy_eV_per_atom": -1.854, "structure_is_from": "Alexandria"}, {"formula": "TiO", "space_group": "P-62m", "share_of_atoms": 0.107, "formation_energy_eV_per_atom": -2.804, "structure_is_from": "the Materials Project"}], "energy_above_that_mixture_meV_per_atom": 25}, "structure": {"cell": {"a": 6.067, "c": 14.794}, "sites": [["Ti", "6c", 0, 0, 0.2415], ["Ti", "18h", 0.1656, 0.8344, 0.5779], ["C", "9d", 0.5, 0, 0.5], ["O", "9e", 0.5, 0, 0], ["N", "3b", 0, 0, 0.5]], "relaxed_in": "r²SCAN", "before_relaxation": {"source": "a calculated one from the Alexandria database", "space_group": "R-3m", "cell": {"a": 6.093, "c": 14.906}, "sites": [["Ti", "6c", 0, 0, 0.2414], ["Ti", "18h", 0.1651, 0.8349, 0.5775], ["C", "9d", 0.5, 0, 0.5], ["O", "9e", 0.5, 0, 0], ["N", "3b", 0, 0, 0.5]]}}, "notes_on_the_results": {"notes": ["Through its 3 C and 3 O, Ti1 shares edges with 12 Ti, and corners with 6 Ti (Ti–C/O–Ti 180°). Through its 2 C, 2 O and 1 N, Ti2 shares edges with 8 Ti, and corners with 9 Ti (Ti–C/O/N–Ti 93 to 180°).", "No lower state came from starting with parallel or opposed spins."]}, "run_times": {"relaxation_and_ground_state": ["The learned potential PET-MAD, first guess at the structure, which DFT may not use (15 atoms): 13 s on 4 vCPUs (AMD EPYC).", "r²SCAN single point, 9 runs (15 atoms): from 10 s to 19 s (both of those: 6×6×6 k-mesh, spin-polarised, light settings) on 4 vCPUs (AMD EPYC), summing to 2.3 min.", "r²SCAN single point, 2 runs (30 atoms, 108 k-points, spin-polarised, light settings): 10 to 16 s each on 16 vCPUs (AMD EPYC).", "r²SCAN relaxation (15 atoms, 6×6×6 k-mesh, 6 steps): 8 s on 16 vCPUs (AMD EPYC).", "r²SCAN single point with band energies (15 atoms, 7×7×7 k-mesh, bands at 162 k-points): 12 s on 16 vCPUs (AMD EPYC).", "Together these used 22 vCPU-minutes."]}}